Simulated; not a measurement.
{"formula": "CsGeBr3", "space_group": "R3m", "property": "relaxed structure and ground state", "method": {"name": "revPBE+D3", "program": "dft", "in_general": "The crystal is relaxed with density functional theory in a plane-wave PAW code, using revPBE+D3, with spin. That is revPBE, a GGA functional, with the D3(BJ) correction for dispersion forces. DFT starts from a learned potential's guess (PET-MAD or PET-OMat) where that lies near the starting structure, and from the starting structure too where the guess goes far. A few collinear magnetic orders are tried wherever a moment survives, and the relaxation keeps the starting symmetry unless such an order lowers it. All this is at 0 K, for perfectly ordered crystals, without zero-point energy, spin–orbit coupling or a Hubbard U."}, "structure": {"cell": {"a": 7.905, "c": 9.918}, "sites": [["Cs", "3a", 0, 0, 0], ["Ge", "3a", 0, 0, 0.4795], ["Br", "9b", 0.1617, 0.8383, 0.3437]], "relaxed_in": "revPBE+D3", "starting_structure": "a calculated one from the Materials Project", "before_relaxation": {"space_group": "R3m", "cell": {"a": 7.939, "c": 10.005}, "sites": [["Cs", "3a", 0, 0, 0], ["Ge", "3a", 0, 0, 0.4758], ["Br", "9b", 0.1589, 0.8411, 0.3452]]}}, "values": {"volume_Å3_per_atom": 35.78, "density_g_per_cm3": 4.13, "formation_energy_eV_per_atom": -1.158, "band_gap_eV": 1.06, "least_direct_gap_eV": 1.06, "magnetic_order": "none"}, "notes_on_the_results": {"notes": ["Relaxed CsGeBr₃: space group R3m, 5 atoms in the primitive cell, 35.78 Å³ per atom, 4.13 g/cm³", "Neighbours: Cs has 12 Br (6 at 3.95, 3 at 3.97 and 3 at 4.06 Å) [CsBr₁₂ cuboctahedron]. Ge has 6 Br (3 at 2.59 and 3 at 3.06 Å). Br has 2 Ge at 2.59 and 3.06 Å (171° apart) and 4 Cs (2 at 3.95, 1 at 3.97 and 1 at 4.06 Å).", "Formation energy: −1.158 eV per atom, from bcc Cs (space group Im-3m), Ge (space group Fd-3m) and solid Br₂ (space group Cmce).", "Magnetism: no moments survive from a start with parallel spins.", "Band gap (revPBE+D3): 1.06 eV, direct, at the zone-boundary point k = (0, 0, 1.5). Here k is in the reciprocal axes of the conventional cell."]}, "run_times": {"this_calculation": ["revPBE+D3 single point (5 atoms, 54 k-points, spin-polarised): 6 s on 4 vCPUs (AMD EPYC).", "revPBE+D3 relaxation, 2 runs (5 atoms): 6 s (54 k-points, 6 steps) and 10 s (256 k-points, 5 steps) on 4 vCPUs (AMD EPYC).", "revPBE+D3 single point with band energies, 2 runs (5 atoms, 54 k-points): 5 s (bands at 51 k-points) and 5 s (bands at 16 k-points) on 4 vCPUs (AMD EPYC).", "s-dftd3, D3 dispersion energies at several volumes (5 atoms): 2 s on 4 vCPUs (AMD EPYC).", "Together these used 2.3 vCPU-minutes."]}}